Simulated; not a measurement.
{"formula": "Y6AsP2Se3", "space_group": "C2/m", "property": "optical response and colour of a metal", "method": {"name": "r²SCAN", "program": "dft", "known_error": "In our tests on 21 metals, its reflectance near 633 nm missed the measured one by 4 percentage points in the median, but by 19 to 28 in copper, TiN and AuAl₂, and in an earlier test by 38 in VN."}, "notes": ["The spectrum is that of independent particles, without local fields or spin–orbit coupling. The free electrons' damping isn't calculated, but taken as 0.1 eV. The transitions between bands are smeared by 0.1 eV, and their lifetimes, which would smooth peaks and dips, are left out.", "A reflectance is a flat surface's at normal incidence, and the colour is that of its mirror reflection in daylight. They and ε are means over polarisations. The film is free-standing and has that mean ε, and the sunlight is AM1.5G. The sphere is far smaller than the wavelength, and a value for a range is a mean over photon energy. The dip is the lowest clear local minimum from 390 to 750 nm, and its place is only rough.", "The lowest plasmon is taken as the first energy at which ε₁ rises through zero with an ε₂ under 2, or under 5 if that zero is sharp. The strongest peak of energy loss can lie far higher."], "structure": {"cell": {"a": 17.79, "b": 4.045, "c": 8.174, "beta": 104.02}, "sites": [["Y", "4i", 0.1653, 0, 0.0997], ["Y", "4i", 0.1722, 0, 0.5715], ["Y", "4i", 0.494, 0, 0.7541], ["As", "2a", 0, 0, 0], ["P", "4i", 0.3331, 0, 0.6659], ["Se", "2c", 0, 0, 0.5], ["Se", "4i", 0.3345, 0, 0.1663]], "relaxed_in": "r²SCAN", "starting_structure": "a calculated one from the Alexandria database"}, "values": {"unscreened_plasma_energy_of_free_electrons_eV": 4.02, "least_unscreened_plasma_energy_over_polarisations_eV": 3.38, "polarisation_of_plasmon_and_onset": "in the direction in which the crystal conducts best", "lowest_plasmon_eV": 1.77, "interband_onset_eV": null, "width_of_clear_window_above_plasmon_eV": 0.4, "reflectance_percent": {"450 nm": 24, "550 nm": 17, "633 nm": 8, "650 nm": 8}, "permittivity_at_633_nm": {"ε1": 2.2, "ε2": 1.5}, "dip_in_reflectance": {"wavelength_nm": 650, "reflectance_percent": 8}, "interband_ε2": {"0.5 eV": 14, "0.75 eV": 3.5, "1 eV": 5.6, "1.25 eV": 5.1, "1.5 eV": 2.4, "2 eV": 1.3, "3 eV": 5.4, "5 eV": 8.0}, "colour_CIELAB": {"L*": 47, "a*": -10, "b*": -16, "C*": 19}, "sunlight_absorbed_by_an_opaque_piece_percent": 55, "daylight_through_a_10_nm_film_percent": 78, "width_of_hyperbolic_range_eV": 0.0, "absorption_of_a_small_sphere_in_water_um2_per_um3": {"400 to 700 nm": 9.0, "700 to 1350 nm": 25}, "mean_interband_ε2_from_800_to_2500_nm": 5.2}, "ground_state": {"method": "r²SCAN", "program": "dft", "energy_above_hull_meV_per_atom": 0, "magnetic_order": "none"}, "notes_on_the_results": {"notes": ["The free electrons' plasma energy is 4.02 eV (4.4 along b, 4.2 at 30° from a and 3.4 at 16° from c). The plasmon is given for light polarised in the direction in which the crystal conducts best. With the transitions between bands, the lowest plasmon lies at 1.77 eV, where that polarisation's ε₁ rises through zero and ε₂, with the free electrons' part, is 1.0.", "Up to 8 eV, the mean ε₂ of the transitions between bands has local peaks of 8.5 at 1.1 eV and 8.7 at 5.4 eV. For light polarised in the direction in which the crystal conducts best, the ε₂ of the transitions between bands is already over 1 at 0.3 eV, the lowest energy that is looked at, so no onset is given. But it falls under 1 higher up. Counting only energies below 5 eV, it stays there longest from 1.49 eV, and that stretch ends at 2.17 eV. It stays under 1 from the plasmon up to 2.17 eV, which is a clear window of 0.40 eV.", "At 633 nm, depending on the polarisation, the reflectance runs from 5 to 14%, a contrast of 9 points.", "Between 0.5 and 5 eV, a small sphere of it in water absorbs with its most prominent peak at 1.54 eV, where its cross-section for each volume is 82 μm² per μm³ and ε is −3.3 + 1.4i for the polarisation that absorbs most. The sphere's plasmon needs ε₁ near −3.5 and a small ε₂.", "From 6.46 eV to 7.25 eV, ε₁ is negative for one polarisation and positive for another, and that is the widest of several such stretches. But to count as hyperbolic it has to be larger in size than ε₂ in both, and no such range is 0.05 eV wide. Within that stretch it comes nearest at 7.08 eV, where ε is −1.2 + 7.1i at 47° from a and 0.73 + 7.1i at 33° from c."]}, "run_times": {"this_property": ["r²SCAN single point with independent-particle optics (12 atoms, 240 k-points, 120-point k-mesh for the optics, 181 bands, k·p interpolation between the k-points): 50 s on 16 vCPUs (AMD EPYC)."]}}